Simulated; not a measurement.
{"formula": "Pb13O10Br6", "space_group": "C2/c", "property": "band gap", "method": {"name": "HSE06, without phonons or spin–orbit coupling, but for the values that name the coupling", "program": "dft", "known_error": "In our tests on 150 semiconductors to which it gave 1 to 4 eV, HSE06 missed the measured gap by 0.3 eV on average, and was up to about 1 eV too narrow in ionic ones."}, "notes": ["HSE06's band edges were sought on its k-mesh, at points where the ground state's bands lie at or near their edges, and where its own levels pointed to a narrower gap. So a place that symmetry doesn't fix is usually taken from those bands, and is only rough.", "The change that spin–orbit coupling makes to the gap is from HSE06 made self-consistent with it.", "HSE06's band edges weren't searched for again with the coupling, so its gap with that may really be narrower.", "In our tests on five halides of Tl or Pb, HSE06's gap with the coupling was 0.4 to 1.0 eV narrower than the measured one.", "Coordinates of k are in the reciprocal axes of the conventional cell."], "caution": "The crystal's structure or ground state is in some doubt; see the notes after the results.", "values": {"band_gap_eV": 2.94, "gap_type": "indirect, but nearly direct", "valence_top_at": "near k = (0.46, 0, 0)", "conduction_bottom_at": "Γ", "least_direct_gap_eV": 2.96, "least_direct_gap_at": "Γ", "band_gap_with_spin_orbit_eV": 2.84, "least_direct_gap_with_spin_orbit_eV": 2.86}, "structure": {"cell": {"a": 16.525, "b": 7.302, "c": 24.211, "beta": 98.33}, "sites": [["Pb", "4e", 0, 0.2181, 0.25], ["Pb", "8f", 0.0474, 0.2388, 0.0114], ["Pb", "8f", 0.0824, 0.0718, 0.6314], ["Pb", "8f", 0.1051, 0.2173, 0.7934], ["Pb", "8f", 0.1356, 0.0752, 0.4185], ["Pb", "8f", 0.1763, 0.4308, 0.1493], ["Pb", "8f", 0.2337, 0.3956, 0.9384], ["O", "8f", 0.0096, 0.0093, 0.9419], ["O", "8f", 0.0234, 0.003, 0.3169], ["O", "8f", 0.1409, 0.1883, 0.0977], ["O", "8f", 0.172, 0.1554, 0.9817], ["O", "8f", 0.1952, 0.1484, 0.8656], ["Br", "8f", 0.0308, 0.4725, 0.8686], ["Br", "8f", 0.161, 0.3417, 0.5401], ["Br", "8f", 0.1861, 0.1661, 0.2503]], "relaxed_in": "r²SCAN", "starting_structure": "a calculated one from the Materials Project"}, "ground_state": {"method": "r²SCAN", "program": "dft", "energy_above_hull_meV_per_atom": 0, "band_gap_eV": 2.45, "band_gap_with_spin_orbit_eV": 2.34, "magnetic_order": "none"}, "notes_on_the_results": {"notes": ["At their nearest, the two edges' k-points lie 0.18 Å⁻¹ apart.", "The remaining notes are on the crystal's structure and ground state.", "The ground state's band edges weren't searched for again with spin–orbit coupling, so its gap with that may be too wide."]}, "run_times": {"this_property": ["HSE06 single point with band energies, 2 runs (58 atoms, 5 k-points): 88 s (bands at 1 k-point) and 2.1 min (bands at 3 k-points) on 32 vCPUs (Intel Xeon).", "HSE06+SOC single point with band energies (58 atoms, 5 k-points, bands at 1 k-point): 7.7 min on 32 vCPUs (Intel Xeon).", "Together these used 6.0 vCPU-hours."]}}